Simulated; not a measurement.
{"material": "AuIn₂ on AlN(10-10)", "family": "contacts to nitride semiconductors", "design": {"semiconductor": "AlN", "face": "(10-10)", "contact": "AuIn2"}, "name": "AuIn₂ on AlN(10-10)", "semiconductor": "AlN", "semiconductor_face": "(10-10)", "contact": "AuIn2", "contact_structure": "relaxed from COD 9009001", "contact_space_group": "Fm-3m", "spin": "none, so any magnetic order is left out", "terminating_element": null, "segregated_element": null, "method": "Periodic cells of alternating semiconductor and contact, each with two interfaces and its own orientation of the contact, which takes the strain. The learned potential PET-MAD chose each cell's endings and arrangement. Our DFT code then relaxed all but the semiconductor's middle in r²SCAN (PAW, 480 eV). A barrier joins r²SCAN's Fermi level to the bulk's HSE06 band edges through the electrostatic potential in that middle, with spin–orbit coupling in the valence edge. It and the interface energy are means of the cell's two interfaces. The interface energy is against the bulk semiconductor and the strained contact, whose strain energy is the learned potential's, at the chemical potentials given, which are in the middle of any range that is left free, and against the pure element for any added atoms. That with no reservoir has each cell at the potentials that favour it least, of those that the two crystals allow. A relaxation has settled once its forces are under 0.12 eV/Å and the next step promises under 0.03 eV, or once they are under 0.35 eV/Å and two steps have gained under 0.03 eV.", "check_against_measurements": {"summary": "This method failed its comparison with measurements on such contacts. Against published electron barriers of 13 contacts on GaN and AlN, it was 1.16 eV off (root mean square), though studies of n-type and p-type layers differ by more than that among themselves. Within one study, the difference between two contacts was 1.00 eV off, which is worse than the 0.42 eV of predicting none. AlGaN₂, BN, most compounds and interface energies are unchecked. That comparison came before the search was made to favour stoichiometric faces, and a rerun of most of its cases was still worse than predicting none. The calculated gaps of GaN and AlN are 3.15 and 5.61 eV, against a measured 3.43 (Liu et al., MRS Proceedings) and 6.02 (Physical Review B 82, 075208, 2010). So these values are this method's, and aren't known to be a real contact's.", "properties": {}}, "notes": ["with one cell, the barrier is that of the arrangement found, and another search could give a different one", "every interface is clean and at 0 K; the search lets the outer 3 to 4 Å of each crystal mix, which for a reactive metal can take up most or all of the contact, as that may be only 11 Å thick", "the search is short and can miss the lowest arrangement, and the barriers have no image lowering or band bending", "the k-mesh is shifted to leave out the zone's centre, so states at a band's very edge aren't sampled; a negative barrier means that the Fermi level lies in the band, and its size is rough", "VASP supplied the band edges' small steps from the k-mesh to the true extrema, and the spin–orbit shift", "in choosing the cells, any more or less N than a stoichiometric face has was priced at whichever end of the semiconductor's range of chemical potentials favours it least"], "electron_barrier_eV": 2.72, "hole_barrier_eV": 2.88, "hse06_band_gap_eV": 5.61, "interface_energy_J_per_m2": 2.04, "interface_energy_with_no_reservoir_J_per_m2": 2.1, "values_are": "means over the cells", "cells_without_a_result": 0, "barrier_standard_error_eV": 0.27, "barrier_standard_error_is": "from the 0.27 eV by which such a contact's cells usually scatter", "chemical_potentials_against_the_elements_eV": {"Al": -1.63, "N": -1.63, "Au": -0.47, "In": -0.23}, "cells": [{"contact_face": "(100)", "contact_strains_percent": [0.9, -5.5], "area_angstrom2": 61.8, "formula": "Al72Au14In26N72", "electron_barrier_eV": 2.72, "hole_barrier_eV": 2.88, "interface_energy_J_per_m2": 2.04, "k_mesh": [4, 4, 1], "largest_force_eV_per_angstrom": 0.117, "relaxation_settled": true, "thickest_mixed_layer_angstrom": 0.0, "contact_atoms": 40, "contact_atoms_over_3.6_angstrom_from_the_semiconductors": 24, "structure_from_the_learned_potential": {"lattice_angstrom": [[-6.212, 0.0, 0.0], [-3.106, -9.947, 0.0], [1.299, -0.106, 39.176]], "species": ["Au", "Au", "Au", "Au", "In", "In", "In", "In", "Al", "Al", "Al", "Al", "N", "N", "N", "N", "N", "N", "N", "N", "Al", "Al", "Al", "Al", "Al", "Al", "Al", "Al", "N", "N", "N", "N", "N", "N", "N", "N", "Al", "Al", "Al", "Al", "Al", "N", "Al", "N", "Al", "N", "Al", "N", "Al", "N", "Al", "N", "Al", "N", "Al", "N", "Al", "N", "Al", "N", "Al", "N", "Al", "N", "Al", "N", "Al", "N", "Al", "N", "Al", "N", "Al", "N", "Al", "N", "Al", "N", "Al", "N", "Al", "N", "Al", "N", "Al", "N", "Al", "N", "Al", "N", "Al", "N", "Al", "N", "Al", "N", "Al", "N", "Al", "N", "Al", "N", "Al", "N", "Al", "N", "Al", "N", "Al", "N", "Al", "N", "Al", "N", "Al", "N", "Al", "N", "Al", "N", "Al", "Al", "Al", "Al", "N", "N", "N", "N", "N", "N", "N", "N", "Al", "Al", "Al", "Al", "Al", "Al", "Al", "Al", "N", "N", "N", "N", "N", "N", "N", "N", "Al", "Al", "Al", "Al", "In", "In", "In", "In", "Au", "Au", "Au", "Au", "In", "In", "In", "In", "In", "In", "Au", "Au", "Au", "In", "In", "In", "In", "In", "In", "Au", "Au", "Au", "In", "In", "In", "In", "In", "In"], "cartesian_positions_angstrom": [[-1.545, -4.646, -13.633], [-4.632, -4.675, -13.602], [-4.679, -9.637, -13.469], [-7.79, -9.643, -13.68], [-6.221, -7.193, -13.377], [-3.098, -7.184, -13.374], [-6.182, -2.266, -13.328], [-3.092, -2.249, -13.358], [-3.107, -0.007, -11.201], [-6.22, -0.003, -11.203], [-6.214, -4.991, -11.211], [-3.111, -4.993, -11.205], [-3.105, -6.856, -11.166], [-6.214, -6.856, -11.173], [-6.212, -1.866, -11.156], [-3.111, -1.868, -11.164], [-4.662, -4.368, -10.332], [-1.556, -4.368, -10.337], [-4.663, -9.338, -10.318], [-7.768, -9.34, -10.336], [-4.66, -7.449, -10.313], [-7.765, -7.45, -10.314], [-1.557, -2.472, -10.311], [-4.659, -2.473, -10.308], [-1.555, 0.002, -8.5], [-4.66, -4.97, -8.505], [-7.766, -4.969, -8.508], [-4.66, 0.004, -8.506], [-7.765, -6.864, -8.524], [-4.66, -6.863, -8.524], [-1.554, -1.892, -8.521], [-4.66, -1.89, -8.52], [-6.214, -4.375, -7.63], [-6.214, -9.347, -7.628], [-3.107, -4.375, -7.631], [-3.106, -9.347, -7.629], [-3.107, -7.448, -7.618], [-6.212, -7.448, -7.617], [-3.106, -2.475, -7.616], [-6.213, -2.475, -7.616], [-3.106, -4.961, -5.822], [-3.106, -6.859, -5.833], [-6.212, -4.961, -5.822], [-6.212, -6.859, -5.833], [-3.105, -9.934, -5.822], [-6.212, -1.886, -5.832], [-6.212, -9.934, -5.821], [-3.106, -1.886, -5.832], [-4.659, -7.446, -4.931], [-4.659, -9.345, -4.931], [-7.765, -7.446, -4.931], [-7.765, -9.345, -4.931], [-1.553, -2.472, -4.931], [-1.553, -4.371, -4.931], [-4.659, -2.472, -4.931], [-4.659, -4.371, -4.931], [-1.553, -4.959, -3.138], [-7.765, -6.858, -3.138], [-4.659, -4.959, -3.138], [-4.659, -6.858, -3.138], [-7.765, -9.932, -3.138], [-4.659, -1.885, -3.138], [-4.659, -9.932, -3.138], [-1.553, -1.885, -3.138], [-3.106, -7.446, -2.242], [-3.106, -9.345, -2.242], [-6.212, -7.446, -2.242], [-6.212, -9.345, -2.242], [-6.212, -2.472, -2.242], [-6.212, -4.371, -2.242], [-3.106, -2.472, -2.242], [-3.106, -4.371, -2.242], [-6.212, -4.959, -0.448], [-6.212, -6.858, -0.448], [-3.106, -4.959, -0.448], [-3.106, -6.858, -0.448], [-6.212, -9.932, -0.448], [-3.106, -1.885, -0.448], [-3.106, -9.932, -0.448], [-6.212, -1.885, -0.448], [-7.765, -7.446, 0.448], [-7.765, -9.345, 0.448], [-4.659, -7.446, 0.448], [-4.659, -9.345, 0.448], [-4.659, -2.472, 0.448], [-4.659, -4.371, 0.448], [-1.553, -2.472, 0.448], [-1.553, -4.371, 0.448], [-4.659, -4.959, 2.242], [-4.659, -6.858, 2.242], [-1.553, -4.959, 2.242], [-7.765, -6.858, 2.242], [-4.659, -9.932, 2.242], [-1.553, -1.885, 2.242], [-7.765, -9.932, 2.242], [-4.659, -1.885, 2.242], [-6.212, -7.446, 3.138], [-6.212, -9.345, 3.138], [-3.106, -7.446, 3.138], [-3.106, -9.345, 3.138], [-3.106, -2.472, 3.138], [-3.106, -4.371, 3.138], [-6.212, -2.472, 3.138], [-6.212, -4.371, 3.138], [-3.106, -4.959, 4.931], [-3.106, -6.858, 4.931], [-6.212, -4.959, 4.931], [-6.212, -6.858, 4.931], [-3.106, -9.932, 4.931], [-6.212, -1.885, 4.931], [-6.212, -9.932, 4.931], [-3.106, -1.885, 4.931], [-4.658, -7.446, 5.821], [-4.659, -9.344, 5.829], [-7.765, -7.446, 5.821], [-7.765, -9.344, 5.829], [-1.552, -2.473, 5.823], [-1.554, -4.37, 5.834], [-4.659, -2.473, 5.823], [-4.659, -4.371, 5.834], [-4.659, -4.958, 7.62], [-7.764, -4.958, 7.619], [-1.551, 0.014, 7.612], [-4.658, 0.014, 7.611], [-1.551, -1.886, 7.632], [-4.658, -1.886, 7.632], [-7.764, -6.857, 7.628], [-4.656, -6.857, 7.628], [-3.105, -4.374, 8.528], [-6.212, -4.372, 8.527], [-6.211, -9.347, 8.511], [-3.104, -9.347, 8.514], [-3.104, -2.48, 8.508], [-3.104, -7.453, 8.504], [-6.209, -7.453, 8.499], [-6.21, -2.479, 8.51], [-3.105, -4.954, 10.32], [-6.211, -4.953, 10.318], [-3.106, 0.014, 10.296], [-6.208, 0.015, 10.302], [-3.102, -1.878, 10.334], [-3.101, -6.845, 10.333], [-6.208, -6.844, 10.32], [-6.209, -1.878, 10.341], [-4.66, -4.362, 11.18], [-1.554, -4.36, 11.179], [-4.66, -9.323, 11.135], [-7.76, -9.326, 11.144], [-7.755, -7.466, 11.19], [-4.659, -7.461, 11.194], [-1.552, -2.496, 11.221], [-4.653, -2.497, 11.214], [-1.556, -4.733, 13.375], [-4.656, -4.703, 13.384], [-7.761, -9.663, 13.346], [-4.692, -9.677, 13.317], [-3.102, -2.158, 13.613], [-6.192, -2.082, 13.599], [-3.107, -7.218, 13.627], [-6.212, -7.159, 13.594], [-4.589, -8.018, 16.113], [-2.312, -4.1, 16.282], [-4.534, -1.675, 16.178], [-5.446, -5.048, 16.326], [-1.405, -1.142, 16.165], [-7.695, -7.613, 16.141], [-6.408, -9.586, 17.742], [-3.254, -6.198, 17.905], [-6.365, -2.958, 17.967], [-7.904, -7.914, 19.506], [-4.773, -4.558, 19.69], [-1.726, -1.258, 19.571], [-1.697, -4.59, 19.688], [-4.772, -1.265, 19.561], [-4.829, -7.937, 19.499], [-3.252, -9.557, 21.226], [-6.341, -6.31, 21.284], [-3.18, -2.866, 21.404], [-4.219, -7.487, 22.844], [-1.857, -4.856, 23.034], [-5.107, -1.414, 22.97], [-4.954, -4.472, 23.042], [-1.994, -0.868, 23.029], [-7.38, -8.35, 22.896]]}, "structure_relaxed_in_r2scan": {"lattice_angstrom": [[-6.212, 0.0, 0.0], [-3.106, -9.947, 0.0], [1.204, -0.013, 39.073]], "species": ["Au", "Au", "Au", "Au", "In", "In", "In", "In", "Al", "Al", "Al", "Al", "N", "N", "N", "N", "N", "N", "N", "N", "Al", "Al", "Al", "Al", "Al", "Al", "Al", "Al", "N", "N", "N", "N", "N", "N", "N", "N", "Al", "Al", "Al", "Al", "Al", "N", "Al", "N", "Al", "N", "Al", "N", "Al", "N", "Al", "N", "Al", "N", "Al", "N", "Al", "N", "Al", "N", "Al", "N", "Al", "N", "Al", "N", "Al", "N", "Al", "N", "Al", "N", "Al", "N", "Al", "N", "Al", "N", "Al", "N", "Al", "N", "Al", "N", "Al", "N", "Al", "N", "Al", "N", "Al", "N", "Al", "N", "Al", "N", "Al", "N", "Al", "N", "Al", "N", "Al", "N", "Al", "N", "Al", "N", "Al", "N", "Al", "N", "Al", "N", "Al", "N", "Al", "N", "Al", "N", "Al", "Al", "Al", "Al", "N", "N", "N", "N", "N", "N", "N", "N", "Al", "Al", "Al", "Al", "Al", "Al", "Al", "Al", "N", "N", "N", "N", "N", "N", "N", "N", "Al", "Al", "Al", "Al", "In", "In", "In", "In", "Au", "Au", "Au", "Au", "In", "In", "In", "In", "In", "In", "Au", "Au", "Au", "In", "In", "In", "In", "In", "In", "Au", "Au", "Au", "In", "In", "In", "In", "In", "In"], "cartesian_positions_angstrom": [[-1.54, -4.639, -13.612], [-4.649, -4.677, -13.568], [-4.628, -9.604, -13.529], [-7.746, -9.666, -13.738], [-6.244, -7.194, -13.375], [-3.098, -7.114, -13.389], [-6.177, -2.222, -13.344], [-3.092, -2.262, -13.38], [-3.115, -0.006, -11.213], [-6.219, -0.003, -11.202], [-6.219, -4.984, -11.206], [-3.109, -4.985, -11.198], [-3.103, -6.85, -11.163], [-6.213, -6.847, -11.165], [-6.214, -1.859, -11.153], [-3.107, -1.861, -11.171], [-4.664, -4.36, -10.317], [-1.556, -4.359, -10.315], [-4.668, -9.333, -10.324], [-7.77, -9.333, -10.332], [-4.66, -7.442, -10.323], [-7.765, -7.443, -10.32], [-1.558, -2.467, -10.321], [-4.657, -2.467, -10.321], [-1.557, 0.008, -8.516], [-4.661, -4.965, -8.512], [-7.766, -4.964, -8.511], [-4.661, 0.009, -8.519], [-7.765, -6.859, -8.518], [-4.66, -6.859, -8.519], [-1.555, -1.885, -8.518], [-4.659, -1.884, -8.519], [-6.213, -4.372, -7.624], [-6.215, -9.345, -7.629], [-3.108, -4.372, -7.625], [-3.108, -9.346, -7.63], [-3.107, -7.446, -7.624], [-6.212, -7.446, -7.623], [-3.107, -2.472, -7.622], [-6.213, -2.472, -7.624], [-3.106, -4.96, -5.826], [-3.106, -6.859, -5.831], [-6.212, -4.96, -5.826], [-6.212, -6.858, -5.831], [-3.106, -9.933, -5.828], [-6.212, -1.884, -5.831], [-6.212, -9.933, -5.828], [-3.106, -1.884, -5.83], [-4.659, -7.446, -4.931], [-4.659, -9.345, -4.931], [-7.765, -7.446, -4.931], [-7.765, -9.345, -4.931], [-1.553, -2.472, -4.931], [-1.553, -4.371, -4.931], [-4.659, -2.472, -4.931], [-4.659, -4.371, -4.931], [-1.553, -4.959, -3.138], [-7.765, -6.858, -3.138], [-4.659, -4.959, -3.138], [-4.659, -6.858, -3.138], [-7.765, -9.932, -3.138], [-4.659, -1.885, -3.138], [-4.659, -9.932, -3.138], [-1.553, -1.885, -3.138], [-3.106, -7.446, -2.242], [-3.106, -9.345, -2.242], [-6.212, -7.446, -2.242], [-6.212, -9.345, -2.242], [-6.212, -2.472, -2.242], [-6.212, -4.371, -2.242], [-3.106, -2.472, -2.242], [-3.106, -4.371, -2.242], [-6.212, -4.959, -0.448], [-6.212, -6.858, -0.448], [-3.106, -4.959, -0.448], [-3.106, -6.858, -0.448], [-6.212, -9.932, -0.448], [-3.106, -1.885, -0.448], [-3.106, -9.932, -0.448], [-6.212, -1.885, -0.448], [-7.765, -7.446, 0.448], [-7.765, -9.345, 0.448], [-4.659, -7.446, 0.448], [-4.659, -9.345, 0.448], [-4.659, -2.472, 0.448], [-4.659, -4.371, 0.448], [-1.553, -2.472, 0.448], [-1.553, -4.371, 0.448], [-4.659, -4.959, 2.242], [-4.659, -6.858, 2.242], [-1.553, -4.959, 2.242], [-7.765, -6.858, 2.242], [-4.659, -9.932, 2.242], [-1.553, -1.885, 2.242], [-7.765, -9.932, 2.242], [-4.659, -1.885, 2.242], [-6.212, -7.446, 3.138], [-6.212, -9.345, 3.138], [-3.106, -7.446, 3.138], [-3.106, -9.345, 3.138], [-3.106, -2.472, 3.138], [-3.106, -4.371, 3.138], [-6.212, -2.472, 3.138], [-6.212, -4.371, 3.138], [-3.106, -4.959, 4.931], [-3.106, -6.858, 4.931], [-6.212, -4.959, 4.931], [-6.212, -6.858, 4.931], [-3.106, -9.932, 4.931], [-6.212, -1.885, 4.931], [-6.212, -9.932, 4.931], [-3.106, -1.885, 4.931], [-4.659, -7.446, 5.828], [-4.658, -9.345, 5.833], [-7.764, -7.447, 5.828], [-7.764, -9.345, 5.833], [-1.552, -2.472, 5.83], [-1.553, -4.371, 5.832], [-4.658, -2.473, 5.83], [-4.659, -4.371, 5.832], [-4.656, -4.957, 7.625], [-7.762, -4.958, 7.624], [-1.549, 0.015, 7.627], [-4.656, 0.014, 7.627], [-1.548, -1.885, 7.632], [-4.655, -1.885, 7.633], [-7.761, -6.859, 7.629], [-4.657, -6.858, 7.629], [-3.102, -4.371, 8.521], [-6.21, -4.371, 8.523], [-6.208, -9.346, 8.525], [-3.102, -9.348, 8.526], [-3.1, -2.476, 8.521], [-3.103, -7.454, 8.514], [-6.208, -7.452, 8.519], [-6.208, -2.477, 8.524], [-3.101, -4.957, 10.321], [-6.208, -4.956, 10.324], [-3.101, 0.02, 10.329], [-6.203, 0.021, 10.333], [-3.095, -1.873, 10.331], [-3.101, -6.847, 10.317], [-6.207, -6.847, 10.329], [-6.203, -1.873, 10.338], [-4.654, -4.36, 11.162], [-1.55, -4.363, 11.172], [-4.653, -9.32, 11.172], [-7.756, -9.325, 11.18], [-7.762, -7.464, 11.201], [-4.651, -7.458, 11.21], [-1.548, -2.502, 11.226], [-4.643, -2.502, 11.21], [-1.526, -4.744, 13.371], [-4.626, -4.647, 13.376], [-7.754, -9.639, 13.408], [-4.683, -9.703, 13.365], [-3.122, -2.195, 13.674], [-6.241, -2.172, 13.586], [-3.084, -7.173, 13.568], [-6.138, -7.127, 13.689], [-4.578, -8.068, 16.144], [-2.241, -4.154, 16.259], [-4.587, -1.568, 16.184], [-5.369, -5.056, 16.275], [-1.461, -1.148, 16.183], [-7.717, -7.64, 16.133], [-6.426, -9.563, 17.761], [-3.282, -6.204, 17.885], [-6.378, -2.983, 17.907], [-7.914, -7.896, 19.477], [-4.803, -4.562, 19.616], [-1.756, -1.274, 19.526], [-1.727, -4.585, 19.638], [-4.801, -1.296, 19.519], [-4.858, -7.906, 19.48], [-3.284, -9.532, 21.147], [-6.355, -6.267, 21.224], [-3.236, -2.919, 21.332], [-4.216, -7.432, 22.792], [-1.908, -4.875, 22.974], [-5.146, -1.385, 22.886], [-5.022, -4.444, 22.972], [-2.012, -0.903, 22.874], [-7.417, -8.295, 22.8]]}}], "notes_on_the_results": {"notes": ["the search could add or remove atoms at the chemical potentials given, as if from a reservoir, and the interface energy includes what that gained; had the two crystals been their only source, with pure elements left over, the same cells would give 2.10 J/m², or less if those elements reacted in turn"]}, "run_times": ["structure search with the learned potential PET-MAD (184 atoms): 621 s on 16 vCPUs (Intel Xeon).", "r²SCAN relaxation in our DFT code (184 atoms): 176 s on 16 vCPUs (Intel Xeon).", "r²SCAN single point in our DFT code (184 atoms): 798 s on 16 vCPUs (Intel Xeon)."]}